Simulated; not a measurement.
{"material": "amorphous Si₉Te₆₂Se₂₉", "nominal_atomic_percent": {"Se": 29.0, "Si": 9.0, "Te": 62.0}, "how_its_cells_were_made": "A learned potential (a NEP) cooled 6 melts of about 100 atoms (starting temperature 1200 K) at 0.7 K/ps, under 0.3 GPa, and another, PET-MAD, annealed them. VASP, in r²SCAN+rVV10 without spin, then relaxed each glass's atoms and volume at 0 K. The melts were cooled under a load, which was chosen to bring six trial glasses near their measured densities. So fast a quench leaves more disorder than a real glass has, and the composition may really crystallise or unmix.", "cell": "Number 5 of 6. One cell's values scatter about the glass's.", "atoms_in_the_cell": {"Se": 29, "Si": 9, "Te": 62}, "structure": {"method": "A learned potential's quench, last relaxed in r²SCAN+rVV10 by our DFT code.", "cubic_cell_side_angstrom": 14.984, "positions_angstrom": {"Se": [[12.21, 9.58, 14.1], [12.24, 11.26, 10.61], [5.14, 5.44, 4.86], [14.96, 11.93, 13.19], [9.99, 2.26, 9.48], [9.94, 4.16, 0.73], [7.23, 1.94, 11.88], [11.09, 12.86, 13.48], [7.06, 7.02, 1.79], [11.48, 0.98, 1.6], [11.7, 12.82, 6.59], [11.37, 12.15, 2.17], [9.59, 10.47, 8.26], [0.84, 6.71, 10.81], [5.94, 0.26, 8.88], [10.38, 8.38, 2.57], [8.72, 10.43, 11.97], [6.05, 9.52, 9.47], [9.45, 7.44, 13.87], [10.43, 7.42, 6.15], [8.68, 7.34, 9.65], [6.66, 4.73, 13.92], [3.76, 6.19, 0.58], [9.07, 13.54, 10.3], [8.39, 10.45, 0.57], [6.17, 8.33, 13.27], [10.6, 1.3, 13.23], [4.51, 12.44, 0.45], [9.76, 4.74, 11.89]], "Si": [[10.29, 12.06, 11.51], [12.78, 11.41, 12.86], [9.45, 2.48, 11.72], [8.77, 8.22, 0.93], [10.25, 8.24, 8.24], [8.29, 9.58, 9.91], [5.82, 6.67, 14.86], [8.89, 5.22, 13.95], [9.8, 10.59, 2.4]], "Te": [[1.72, 14.65, 8.99], [8.03, 6.54, 5.62], [3.58, 7.46, 4.51], [0.2, 10.02, 6.16], [13.42, 1.3, 7.53], [5.73, 0.56, 0.06], [14.8, 14.35, 1.12], [1.93, 0.13, 14.02], [12.94, 1.57, 12.12], [1.6, 4.42, 4.91], [7.79, 1.83, 1.34], [11.12, 14.97, 9.44], [1.91, 8.78, 9.6], [13.8, 4.06, 12.86], [1.81, 4.86, 7.54], [12.17, 4.68, 4.12], [7.95, 14.87, 7.05], [3.81, 0.51, 11.72], [13.92, 13.38, 7.86], [13.1, 0.22, 3.46], [5.14, 12.1, 12.56], [2.02, 13.86, 2.65], [2.34, 0.45, 6.4], [13.2, 11.14, 4.47], [9.38, 14.47, 1.94], [8.42, 3.9, 6.33], [2.39, 6.35, 13.02], [6.5, 0.83, 4.97], [14.27, 3.83, 0.58], [4.82, 2.34, 8.09], [2.75, 2.93, 11.29], [13.86, 8.11, 12.77], [14.08, 7.52, 6.44], [3.95, 9.48, 12.52], [8.74, 11.58, 4.51], [14.81, 6.47, 3.97], [7.35, 14.61, 12.99], [6.38, 12.34, 2.36], [11.01, 0.27, 5.58], [4.77, 6.01, 10.33], [5.48, 12.01, 9.59], [13.04, 4.22, 6.89], [9.92, 2.87, 4.21], [6.91, 9.85, 5.68], [0.81, 7.86, 14.81], [5.07, 9.67, 3.58], [6.54, 4.24, 9.22], [12.08, 5.56, 1.07], [14.36, 10.44, 1.88], [4.99, 13.57, 4.46], [5.62, 3.76, 2.89], [11.82, 5.15, 9.21], [3.79, 6.9, 7.84], [0.34, 2.01, 9.87], [1.86, 10.84, 2.91], [3.4, 2.15, 2.51], [3.06, 11.57, 8.3], [12.51, 7.84, 9.39], [0.49, 13.56, 5.29], [1.22, 11.52, 10.87], [2.94, 10.24, 0.22], [2.4, 2.72, 14.84]]}}, "density": {"method": "The volume that VASP's r²SCAN+rVV10 gave after the learned potential's quench.", "known_error": "It was about 4% under the measured density in 32 chalcogenide glasses and films.", "g_per_cm3": 5.16}, "thermal_conductivity": {"method": "Calculated by the harmonic theory of Allen and Feldman, in r²SCAN+rVV10 without spin, by our plane-wave PAW DFT code. That relaxed the cell's atoms again at its volume, to 0.003 eV/Å, and found its force constants by perturbation theory, at 300 eV and Γ. They were interpolated to 4×4×4 wavevectors. The long-ranged forces of the Born charges are left out in this cell, where the filled and empty levels at that k-point, which may be a defect's, lie within 0.5 eV, and the levels there are smeared by 0.05 eV. A mode's diffusivity sums its couplings to the others by the heat flux, and we gave that sum's delta function a Gaussian's standard deviation of 0.3 meV, which is four spacings of the lower half of the modes. The modes have Bose–Einstein statistics, and the structure is frozen at every temperature. Anharmonicity, the long free paths of sound waves, any electrons' heat and a film's interfaces are left out.", "known_error": "It usually reads low, and it failed its check on changes. For about 35 chalcogenide glasses and films at room temperature, it gave a median of about 0.75 of the measured value, and 0.6 to 1.15 for eight in ten. Most bulk selenides read about 0.7, as did Ge₂Sb₂Te₅, the best-measured film, while one laboratory's films and two Te-rich glasses mostly read high. It followed the changes among bulk Ge–Ga–Se glasses, but among like tellurides it did worse than assuming none. Other temperatures are unchecked, and many such glasses soften or crystallise below 600 K.", "at_300_k_w_per_m_k": 0.135, "along_x_y_and_z_at_300_k_w_per_m_k": [0.136, 0.137, 0.132], "by_temperature_w_per_m_k": {"100 K": 0.127, "150 K": 0.132, "200 K": 0.134, "250 K": 0.134, "300 K": 0.135, "400 K": 0.135, "500 K": 0.136, "600 K": 0.136}}, "run_times": ["r²SCAN+rVV10 relaxation, perturbation theory and Allen–Feldman sums in our DFT code (100 atoms): 3,248 s on 16 vCPUs (AMD EPYC)."]}